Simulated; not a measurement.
{"formula": "SbS24I3", "space_group": "R3m", "property": "relaxed structure and formation energy", "method": {"name": "r²SCAN+rVV10", "program": "dft", "known_error": "On crystals of molecules or chains in our tests, it missed measured formation enthalpies by 0.07 eV per atom and volumes by 3% on average. Its competing phases and elements may have used any of our builds. Put on one zero, their energies agreed within 0.13 meV per atom in nine of ten, but about one magnetic run in fifty ended in another state."}, "notes": ["A learned potential took the relaxation's first steps, and DFT finished it. No distortion of lower symmetry was looked for, except any that an order of spins or orbitals brings, so the crystal may be unstable against one.", "The values with spin–orbit coupling rest on a further run, with no atom moved. All the others leave it out.", "The hull is built from a list of measured and predicted phases of these elements, in the same method. Most of those were relaxed by a learned potential and then loosely by DFT, which in a few left the potential's cell as it was.", "The cohesive energy is relative to free atoms, and not to free molecules.", "A label such as S1 counts that element's sites, in the structure's order.", "Our list of phases has no other structure of this formula, so none was compared.", "In a crystal of molecules, the gap in r²SCAN+rVV10 was typically 35 to 45% narrower than by G₀W₀ in our tests."], "structure": {"cell": {"a": 24.837, "c": 4.33}, "sites": [["Sb", "3a", 0, 0, 0.0201], ["S", "9b", 0.0914, 0.9086, 0.0435], ["S", "9b", 0.2005, 0.7995, 0.0712], ["S", "18c", 0.039, 0.2131, 0.2747], ["S", "18c", 0.0407, 0.4247, 0.7301], ["S", "18c", 0.1175, 0.3681, 0.3007], ["I", "9b", 0.2777, 0.7223, 0.3591]], "relaxed_in": "r²SCAN+rVV10", "before_relaxation": {"source": "a measured one from the Crystallography Open Database", "space_group": "R3m", "cell": {"a": 24.817, "c": 4.428}, "sites": [["Sb", "3a", 0, 0, 0], ["S", "9b", 0.0913, 0.9087, 0.0456], ["S", "9b", 0.1994, 0.8006, 0.0751], ["S", "18c", 0.0396, 0.2135, 0.2725], ["S", "18c", 0.0418, 0.4259, 0.7311], ["S", "18c", 0.1168, 0.3666, 0.2998], ["I", "9b", 0.2782, 0.7218, 0.3521]]}}, "values": {"formation_energy_eV_per_atom": -0.049, "energy_above_hull_meV_per_atom": 3, "cohesive_energy_eV_per_atom": 2.94, "band_gap_eV": 2.47, "gap_is_direct": false, "least_direct_gap_eV": 2.51, "density_g_per_cm3": 2.74, "volume_Å3_per_atom": 27.54, "magnetic_order": "none", "formation_energy_with_spin_orbit_eV_per_atom": -0.048, "band_gap_with_spin_orbit_eV": 2.43, "least_direct_gap_with_spin_orbit_eV": 2.43, "dimensions_of_bonding": 0, "is_polar": true, "nearest_neighbours_Å": {"S–S": 2.05, "Sb–I": 2.78}, "neighbours": {"Sb": "3 I at 2.78 Å [SbI₃ trigonal pyramid]", "S1, S2, S3, S4 and S5": "2 S at 2.05 to 2.06 Å (107 to 109° apart)", "I": "1 Sb at 2.78 Å"}, "lowest_mixture_of_other_formulas": [{"formula": "S", "share_of_atoms": 0.857}, {"formula": "SbI3", "space_group": "R-3", "share_of_atoms": 0.143, "formation_energy_eV_per_atom": -0.367, "structure_is_from": "the Materials Project"}], "energy_above_that_mixture_meV_per_atom": 3}, "measured": ["Measured at an unlisted temperature: a = 24.817 Å and c = 4.428 Å (Acta Chemica Scandinavica 17, 689, 1963; COD 1527148). The relaxed volume is 2.1% smaller. In the measured cell, the relaxed fractional coordinates put every atom within 0.09 Å of its measured place.", "Measured: band gap 2.52 eV.", "Measured: volume 28.12 Å³/atom (diffraction)."], "notes_on_the_results": {"notes": ["The strongest bonds, judged by their lengths, form separate S₈ and SbI₃ groups, and the shortest contact between those is S–S at 3.43 Å. That joins two of one kind of part, and not parts of different kinds.", "The formation energy is relative to rhombohedral Sb, orthorhombic S₈ and solid I₂.", "No moments survive from a start with parallel spins.", "The band gap is indirect, from the zone-boundary point k = (0.5, 0, 0.5) to a point near k = (0, 1, 0.37). The least direct gap lies at a point near k = (0.11, 0.89, 0.47). Here k is in the reciprocal axes of the conventional cell."]}, "run_times": {"relaxation_and_ground_state": ["r²SCAN+rVV10 single point (28 atoms, 20 k-points, spin-polarised): 20 s on 16 vCPUs (Intel Xeon).", "r²SCAN+rVV10 single point (28 atoms, 20 k-points): 34 s on 4 vCPUs (Intel Xeon).", "r²SCAN+rVV10 relaxation, 2 runs (28 atoms): 24 s (20 k-points, 9 steps) and 34 s (64 k-points, 2 steps) on 16 vCPUs (Intel Xeon).", "r²SCAN+rVV10 single point with band energies, 3 runs (28 atoms, 28 k-points): from 29 s (bands at 36 k-points) to 56 s (bands at 32 k-points) on 16 vCPUs, summing to 2.1 min.", "r²SCAN+rVV10+SOC single point with band energies (28 atoms, 20 k-points, bands at 12 k-points): 58 s on 16 vCPUs (Intel Xeon).", "Together these used 73 vCPU-minutes."]}}